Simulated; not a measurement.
{"property": "capture of carriers at a defect's level", "host": "silicon", "formula": "Si", "space_group": "Fd-3m", "defect": "Sn on a site of Si next to an interstitial Fe", "symbol": "Sn_Si–Fe_i", "level": "(+1/0)", "series": ["Capture at the levels of Sn_Si–Fe_i in silicon", "Capture at the (+1/0) level of Sn_Si in silicon, alone and with a neighbouring defect", "Capture at the (+1/0) level of Fe_i in silicon, alone and with a neighbouring defect"], "method": "Every value is calculated by DFT, and not measured, in our plane-wave PAW DFT code. Each is under its method's name: the screened hybrid HSE06; DD-r²SCAN, which is r²SCAN with a share of 1/ε∞ = 0.089 of unscreened exact exchange; the middle-range hybrid HISS; or plain r²SCAN, whose gap is too narrow. The cell has 216 sites, on r²SCAN's lattice, with a shifted 2×2×2 k-mesh and smooth cutoffs centred on 390 eV (HSE06 and HISS) and 510 eV (DD-r²SCAN and r²SCAN). Each charge's start came from a search of many sites, shapes and spins in r²SCAN and HSE06, on an earlier build. HSE06 relaxed those starts. To find two states that a downhill path joins, one charge's structure is then given the other charge and relaxed. Each method relaxed both states at those spins, and followed each along the line through the minima, with closed shells kept unpolarised. Lower electronic states were searched for at both minima's structures, and not at the other points. The points take a looser SCF tolerance than the default, which moved a test's energy by under 0.2 meV. Where the carrier leaves its orbital on the defect, the difference of the two curves is extended as a straight line. Levels have Kumagai and Oba's correction (Phys. Rev. B 89, 195205), and count from that method's own band edges. Cross-sections follow Alkauskas, Yan and Van de Walle (Phys. Rev. B 90, 075202), on each method's anharmonic curves. All take HSE06's electron–phonon coupling with the bands within 26 meV of the edge, uncorrected for the cell's charge, and a point charge's Sommerfeld factor at HSE06's harmonic mean mass. That analysis is by our own code. There is no spin–orbit coupling, dispersion term, vibrational entropy or narrowing of the gap by vibrations.", "lab_check": {"result": "This kind missed most of the marks that were set before it was compared with measurements. Only its levels passed. The figures are HSE06's, mostly for Si, Ge and GaN, and no gate oxide or silicon nitride was checked.", "levels": "Passed in HSE06 and DD-r²SCAN, and missed in the other two. 55 of 57 were found, and missed by 0.13 eV on average (10% of the gap), and by up to 0.67. DD-r²SCAN's missed by 0.13, HISS's by 0.18 and r²SCAN's by 0.28. Differences within a host missed by 0.14 eV, which is 90% of their mean size, though those over 0.2 eV had the right sign in 93% of pairs. The only three in oxides (Ga₂O₃ and ZnO) were all about 0.4 eV too shallow (34 to 71% of their depth). HSE06's gaps of GaN and AlN are 8% too narrow, and the other hybrids' 5 to 16% too wide. Oxides' gaps may be further off.", "relaxation_energies": "Missed. 20 were too large by 0.17 eV on average (53% of the measured mean), as an offset and not a factor, and the other hybrids' were larger still. In GaN about 0.07 eV of that comes from how the measured ones are defined. Changes within a host were good to 28%, and those over 0.1 eV had the right sign in 96% of pairs. Ten phonon energies were 37% too low, largely as they leave out the ions beyond the cell.", "light": "Missed. All 16 energies were too low, by 0.45 eV on average (17%; DD-r²SCAN's missed by 12% and HISS's by 11%) and by up to 1.3 in ZnO, though changes over 0.2 eV within a host all had the right sign. Ten widths in GaN were within 11% on average, but their order was unreliable.", "cross_sections": "Missed badly. 30 of 44 got a value. The 16 that release under three times their relaxation energy were off by a median factor of 10, and by up to 10⁵. The other 14 were off by a median factor of about 6,000, and by up to 10¹⁰ or more, nearly all too low, as were all 7 at attractive centres.", "barriers": "Missed. The cross-sections' own had a value for only 11, which missed by 0.02 eV on average, or as much as their size. Of the 16 classical barriers on the curves, 8 were under 0.1 eV, and the rest were 0.12 to 2.3 eV. So a high barrier or a small cross-section here doesn't show that the real capture is slow."}, "known_error": "A random sample, of 69 levels of 25 defects, was repeated in HSE06 in a cell about twice as large, at one k-point. In gaps over 2 eV the levels moved by 0.3% of the gap on average, the relaxation energies by 1.5% of their mean and the barriers by 5% of theirs. In narrower gaps those were 1.3%, 7% and 27%, the last mostly in a few cases. Cross-sections typically moved under twofold, but at worst by over 10⁵ (in Ge). By the later, fuller set of those repeats, about one in nine distances between the minima, and one in seven Huang–Rhys factors, moved by 10% or more. Searching 26 crossings in all coordinates changed their barriers by about 20% of their mean, and lowered 5 by over 0.1 eV. In a small cell, VASP's HSE06 repeated 172 sums of the two relaxation energies to 0.3% of their mean in the wider gaps, and to 0.5% in the narrower. In one more it ended in another electronic state, and was 55% higher. A barrier that rests on an extended curve is rough. Searching 61 defects again, with three times the random moves, found a lower state at 7 of their 183 stable charges (4%).", "definitions": "Q is the mass-weighted distance along the straight line from the higher charge's minimum (x = 0) to the lower's (x = 1). A charge's relaxation energy is its energy at the other's structure above its own minimum. Its phonon energy is from the cell's curvature along Q about that minimum, and its Huang–Rhys factor counts the phonons in its relaxation. A barrier on the curves is the least classical energy at which the two states meet, with the carrier at its band's edge. Tunnelling or a crossing off the line can make a real activation energy far lower, and a repulsive centre's field adds to it. Marcus's is (released − λ)²/4λ, for the mean relaxation energy λ, where the two are within twofold. A capture is inverted if it releases more than the final charge's relaxation energy. Light's energies are vertical ones, between the level and that band's edge. They're given where they lie in the gap and both charges keep the carrier on the defect, and don't show that it glows. A width is at half height, for a Gaussian. It takes one vibration along the line for all those in the cell, and so is narrower than they would give wherever soft and stiff ones both take part. A cross-section is for direct capture by many phonons alone, into one final structure, and is the coefficient over √(3kT/m), with the density-of-states mass. It leaves out capture through excited or hydrogen-like states, other vibrations, Auger capture and light, so a real one can be far larger. The carrier is taken to be in its band, though many oxides trap holes by themselves. A host's atom between the sites, with an empty site beside it, has sometimes just swung aside by about 1 Å, with its bonds whole. A small v is a vacancy.", "notes_with_values_in_HSE06_unless_they_name_another_method": ["Some of these results are doubtful; see the notes after them."], "band_gap_eV": {"HSE06": 1.14, "DD-r²SCAN": 1.15, "HISS": 1.42, "r²SCAN": 0.77}, "level_above_valence_band_eV": {"HSE06": 0.88, "DD-r²SCAN": 0.65, "HISS": 1.29, "r²SCAN": 0.28}, "distance_between_the_minima_u½Å": {"HSE06": 1.18, "DD-r²SCAN": 1.23, "HISS": 1.19, "r²SCAN": 1.21}, "longest_move_of_an_atom_Å": {"HSE06": 0.08, "DD-r²SCAN": 0.1, "HISS": 0.09, "r²SCAN": 0.1}, "states": [{"charge": 1, "net_spin_μB": 3, "structure_in_HSE06": "One Fe lies between the sites, with 9 Si at 2.42 to 2.80 Å and 1 Sn at 2.76 Å. One Sn lies on a 4-fold site of Si, with 4 Si at 2.53 to 2.61 Å and 1 Fe at 2.76 Å. Those two atoms are 2.76 Å apart.", "relaxation_energy_eV": {"HSE06": 0.1, "DD-r²SCAN": 0.1, "HISS": 0.12, "r²SCAN": 0.09}, "phonon_energy_meV": {"HSE06": 24, "DD-r²SCAN": 24, "HISS": 26, "r²SCAN": 22}, "Huang_Rhys_factor": {"HSE06": 4.2, "DD-r²SCAN": 4.3, "HISS": 4.5, "r²SCAN": 3.9}}, {"charge": 0, "net_spin_μB": 2, "structure_in_HSE06": "One Fe lies between the sites, with 9 Si at 2.37 to 2.76 Å and 1 Sn at 2.86 Å. One Sn lies on a 4-fold site of Si, with 4 Si at 2.52 to 2.56 Å and 1 Fe at 2.86 Å. Those two atoms are 2.86 Å apart.", "relaxation_energy_eV": {"HSE06": 0.1, "DD-r²SCAN": 0.11, "HISS": 0.12, "r²SCAN": 0.1}, "phonon_energy_meV": {"HSE06": 25, "DD-r²SCAN": 25, "HISS": 27, "r²SCAN": 24}, "Huang_Rhys_factor": {"HSE06": 4.1, "DD-r²SCAN": 4.4, "HISS": 4.5, "r²SCAN": 4.0}}], "electron_capture": {"reaction": "Sn_Si–Fe_i(+1) + e⁻ → Sn_Si–Fe_i(0)", "centre": "attractive", "energy_released_eV": {"HSE06": 0.26, "DD-r²SCAN": 0.5, "HISS": 0.14, "r²SCAN": 0.49}, "barrier_rests_on_an_extended_curve_in": "HSE06, DD-r²SCAN and r²SCAN", "barrier_on_the_curves_eV": {"HSE06": 0.06, "DD-r²SCAN": 0.35, "HISS": 0.0, "r²SCAN": 0.41}, "Marcus's_barrier_eV": {"HSE06": 0.06, "DD-r²SCAN": 0.37, "HISS": 0.0, "r²SCAN": 0.43}, "emitted_light_eV": {"HSE06": 0.16, "DD-r²SCAN": 0.39, "r²SCAN": 0.4}, "its_width_at_0_K_eV": {"HSE06": 0.12, "DD-r²SCAN": 0.12, "r²SCAN": 0.11}, "absorbed_light_that_frees_the_carrier_eV": {"HSE06": 0.37, "DD-r²SCAN": 0.6, "HISS": 0.26, "r²SCAN": 0.58}, "doubts_on_the_cross_section": "An attractive centre often captures much faster through its hydrogen-like states.", "direct_multiphonon_cross_section_at_300_K_cm²": {"HSE06": 7.4e-15, "DD-r²SCAN": 6.8e-18, "HISS": 1.9e-14, "r²SCAN": 2.3e-18}, "its_range_among_the_hybrids_in_decades": 3.4, "in_HSE06": {"coupling_eV_per_u½Å": 0.013, "coupling_taken_at": "Sn_Si–Fe_i(0)", "Sommerfeld_factor_at_300_K": 7.4, "coefficient_at_300_K_cm³_per_s": 1.5e-07, "cross_section_cm²": {"150 K": 6.7e-15, "450 K": 7.4e-15}, "its_activation_energy_near_300_K_eV": 0.0}}, "hole_capture": {"reaction": "Sn_Si–Fe_i(0) + h⁺ → Sn_Si–Fe_i(+1)", "centre": "neutral", "energy_released_eV": {"HSE06": 0.88, "DD-r²SCAN": 0.65, "HISS": 1.29, "r²SCAN": 0.28}, "barrier_rests_on_an_extended_curve_in": "HSE06, DD-r²SCAN, HISS and r²SCAN", "barrier_on_the_curves_eV": {"HSE06": 2.05, "DD-r²SCAN": 1.15, "HISS": "over 2.5", "r²SCAN": 0.12}, "Marcus's_barrier_eV": {"HSE06": 1.45, "DD-r²SCAN": 0.71, "HISS": "over 2.5", "r²SCAN": 0.1}, "emitted_light_eV": {"HSE06": 0.77, "DD-r²SCAN": 0.55, "HISS": 1.17, "r²SCAN": 0.19}, "its_width_at_0_K_eV": {"HSE06": 0.12, "DD-r²SCAN": 0.11, "HISS": 0.13, "r²SCAN": 0.1}, "absorbed_light_that_frees_the_carrier_eV": {"HSE06": 0.98, "DD-r²SCAN": 0.76, "HISS": 1.41, "r²SCAN": 0.38}, "doubts_on_the_cross_section": "In HSE06 the capture releases over three times its relaxation energy, where one vibration gives far too little, and other routes usually take over.", "direct_multiphonon_cross_section_at_300_K_cm²": {"HSE06": "under 1e-24", "DD-r²SCAN": 2.7e-23, "HISS": "under 1e-24", "r²SCAN": 5.3e-16}, "in_HSE06": {"coupling_eV_per_u½Å": 0.031, "coupling_taken_at": "Sn_Si–Fe_i(0)", "Sommerfeld_factor_at_300_K": 1.0}}, "agreement_between_methods": {"the_level_lies": {"in the gap's upper half": "HSE06, DD-r²SCAN and HISS", "in the gap's lower half": "r²SCAN"}, "the_lower_barrier_on_the_curves_is": {"the electron's": "HSE06, DD-r²SCAN and HISS", "the hole's": "r²SCAN"}, "the_electron's_capture_is": {"inverted": "HSE06, DD-r²SCAN, HISS and r²SCAN"}, "the_hole's_capture_is": {"inverted": "HSE06, DD-r²SCAN, HISS and r²SCAN"}, "range_of_λ_among_the_hybrids_as_percent_of_its_mean": 16}, "atoms_in_HSE06": {"orbital_that_takes_the_carrier": "By Löwdin's projections at x = 0.5 and one k-point, which can make like atoms differ, it has 65% on Fe1 (mostly d) and 8% on Sn1 (mostly p), and 3% on the half of the atoms that is furthest from the defect.", "bonds_and_near_distances_that_change_most_Å_from_+1_to_0": ["Si11–Fe1 2.797 → 2.679", "Fe1–Sn1 2.756 → 2.863", "Si2–Fe1 2.420 → 2.366", "Si1–Fe1 2.419 → 2.365", "Si3–Sn1 2.612 → 2.561", "Si4–Sn1 2.611 → 2.561"], "columns": "atom | place at x = 0, in Å from the defect's middle | move to x = 1, in Å | moments at x = 0 and 1, in μB", "nearest_atoms": ["Sn1 | 0.00 0.00 -1.38 | 0.00 0.00 -0.02 | 0.04 -0.03", "Fe1 | 0.00 0.00 1.38 | 0.00 0.00 0.08 | 2.67 2.17", "Si1 | -1.38 -1.38 2.80 | 0.00 0.00 -0.01 | 0.04 0.01", "Si2 | 1.38 1.38 2.80 | 0.00 0.00 -0.01 | 0.04 0.01", "Si3 | -1.51 1.51 0.12 | 0.06 -0.06 0.00 | 0.03 0.01", "Si4 | 1.51 -1.51 0.12 | -0.06 0.06 0.00 | 0.03 0.01", "Si5 | -1.48 -1.48 -2.80 | 0.00 0.00 -0.01 | 0.00 0.00", "Si6 | 1.48 1.48 -2.80 | 0.00 0.00 -0.01 | 0.00 0.00", "Si7 | 0.01 -2.78 1.42 | -0.02 0.02 0.01 | 0.00 -0.02", "Si8 | 2.78 -0.01 1.42 | -0.02 0.02 0.01 | 0.00 -0.02", "Si9 | -2.78 0.01 1.42 | 0.02 -0.02 0.01 | 0.00 -0.02", "Si10 | -0.01 2.78 1.42 | 0.02 -0.02 0.01 | 0.00 -0.02", "Si11 | 0.00 0.00 4.17 | 0.00 0.00 -0.03 | 0.00 -0.03"]}, "curves_in_HSE06": {"columns": "x | Q in u½Å | the cell's energy in eV above its own minimum, of Sn_Si–Fe_i(+1) | of Sn_Si–Fe_i(0). Brackets mark a point that the curve leaves out, as one charge's electrons are changing their state there or before it, and a dash one that wasn't obtained.", "points": ["-5.02 | -5.94 | 2.642 | –", "-3.75 | -4.44 | 1.417 | –", "-2.46 | -2.92 | 0.601 | –", "-1.18 | -1.40 | 0.138 | (0.427)", "0.00 | 0.00 | 0.000 | 0.105", "0.25 | 0.30 | 0.006 | 0.059", "0.50 | 0.59 | 0.025 | 0.027", "0.75 | 0.89 | 0.057 | 0.007", "1.00 | 1.18 | 0.102 | 0.000", "2.14 | 2.54 | 0.477 | 0.146", "3.30 | 3.91 | (0.943) | 0.615", "4.43 | 5.24 | – | 1.419", "5.55 | 6.57 | – | 2.579"]}, "host_crystal": {"primitive_cell_Å": ["0.0000 2.7221 -2.7221", "-2.7221 -2.7221 0.0000", "0.0000 2.7221 2.7221"], "supercell_matrix": [[-3, -6, -3], [-3, 0, 3], [-3, 0, -3]], "nearest_image_Å": 16.3, "means_over_directions_in_HSE06": {"optical_permittivity": 11.22, "static_permittivity": 11.2}, "masses_of_one_band_and_valley_in_HSE06": {"electron": {"density_of_states": 0.32, "harmonic_mean": 0.26}, "hole": {"density_of_states": 0.57, "harmonic_mean": 0.22}}}, "notes_on_the_results": {"notes_with_values_in_HSE06_unless_they_name_another_method": ["In the search for starts this pair at 0 lay above its separated parts at every Fermi level, so there it isn't bound, and would last only while they can't move."]}, "run_times": ["HSE06 relaxation and search for lower electronic states in our DFT code, 3 runs (217 atoms): 44 to 109 s each on one H100.", "HSE06 in our DFT code: both charges' relaxations, the points of both curves, and the searches for lower electronic states (217 atoms): 688 s on one H100.", "HSE06 relaxation of the perfect supercell, and band edges in the primitive cell, in our DFT code (216 atoms): 16 s on one H200.", "HSE06 electron–phonon couplings with the band edges in our DFT code (217 atoms): 263 s on one H100.", "DD-r²SCAN in our DFT code: both charges' relaxations, the points of both curves, and the searches for lower electronic states (217 atoms): 1,178 s on one H100.", "DD-r²SCAN relaxation of the perfect supercell, and band edges in the primitive cell, in our DFT code (216 atoms): 21 s on one H200.", "HISS in our DFT code: both charges' relaxations, the points of both curves, and the searches for lower electronic states (217 atoms): 974 s on one H100.", "HISS relaxation of the perfect supercell, and band edges in the primitive cell, in our DFT code (216 atoms): 29 s on one H200.", "r²SCAN in our DFT code: both charges' relaxations, the points of both curves, and the searches for lower electronic states (217 atoms): 6,133 s on 32 vCPUs (Intel Xeon 6975P-C).", "r²SCAN relaxation of the perfect supercell, and band edges in the primitive cell, in our DFT code (216 atoms): 48 s on 32 vCPUs (AMD EPYC)."]}